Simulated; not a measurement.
{"formula": "GaZr4N3", "space_group": "P6_3/mmc", "property": "Bader charges", "method": {"name": "r²SCAN, with Bader's analysis of the density", "program": "our DFT code", "known_error": "In our tests on over 100 crystals, our DFT code's and VASP's mean charges of an element differed by 0.01 e in the median, and by about 0.3 e at most, in perchlorates, where our DFT code's match a calculation with all the electrons."}, "notes": ["Sites are numbered by element in the order of the structure's list, and are given only where an element's atoms differ by 0.05 e or more.", "A Bader charge is not an oxidation state: in a salt it's usually smaller, and in an alloy it also counts how the atoms share the space.", "Our own script averages the atoms' charges, and gives any maximum of the density on a bond between two like atoms of a non-metal or metalloid to those atoms.", "Electrons between the atoms, as in an electride, count as an atom's unless the density has a maximum there."], "structure": {"cell": {"a": 3.249, "c": 24.63}, "sites": [["Ga", "2c", "1/3", "2/3", 0.25], ["Zr", "4e", 0, 0, 0.159], ["Zr", "4f", "1/3", "2/3", 0.0553], ["N", "2a", 0, 0, 0], ["N", "4f", "1/3", "2/3", 0.6069]], "relaxed_in": "r²SCAN", "starting_structure": "a calculated one from the Open Quantum Materials Database"}, "values": {"mean_charges_e": {"Ga": -1.11, "Zr": 1.75, "N": -1.96}, "charges_of_unlike_sites_e": {"Zr1": 1.51, "Zr2": 1.99}, "mean_basin_volumes_Å3": {"Ga": 23.4, "Zr": 12.9, "N": 12.5}}, "ground_state": {"method": "r²SCAN", "program": "our DFT code", "energy_above_hull_meV_per_atom": 33, "magnetic_order": "none"}, "run_times": {"this_property": ["Our DFT code, r²SCAN single point with Bader charges (16 atoms, 450 k-points): 30 s on 4 vCPUs (AMD EPYC)."]}}